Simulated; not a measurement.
{"title": "Dissociative adsorption, on bare Ir(111): Ru(EtCp)₂ dissociates at its bond to EtCp", "sort": "dissociative adsorption", "process": "Steps of this sort occur in chemical vapour and atomic layer deposition. These molecules and this surface are one of many combinations that were calculated for comparison, and need not be a working process.", "equation": "Ru(EtCp)₂ → Ru(EtCp)* + EtCp*", "notation": "A star marks what is bound to the surface. EtCp is ethylcyclopentadienyl.", "surface": "bare Ir(111)", "molecules": ["Ru(EtCp)₂, bis(ethylcyclopentadienyl)ruthenium"], "series": [{"series": "on several surfaces: Ru(EtCp)₂ dissociates at its bond to EtCp", "what_changes": "the surface", "here": "bare Ir(111)"}, {"series": "on bare Ir(111): RuL₂ dissociates at its bond to L", "what_changes": "the ligand L", "here": "EtCp"}], "method": {"slab": "The slab was cut from the bulk crystal, with 4 atomic layers. The lowest 2 are held at the bulk's places. The cell has r²SCAN+rVV10's own lattice constants. For this record DFT relaxed all but the 32 held atoms of the slab's 64 (Ir₆₄), in a periodic cell of 10.84 by 10.84 Å at 120° (1.02 nm²) that is 27.5 Å high.", "dft": "Plane-wave PAW DFT in our DFT code, with a cutoff of 570 eV (around which the plane waves fade out), a 3×3 mesh of k-points shifted from Γ by 0.5 and 0.5 of a step, Gaussian smearing of 0.2 eV and a dipole correction. Each gas is one molecule in a box, at the same cutoff. Structures were converged on r²SCAN+rVV10's own forces, to 0.03 eV/Å unless a doubt says otherwise, by our optimiser, in which a learned potential only chooses the next point. Each energy is then a single point with a search for lower electronic states, magnetic ones included. The values in rev-vdW-DF2 and RPBE are such single points on r²SCAN+rVV10's structures, and not those methods' own minima or saddles. RPBE has no dispersion term, so can put a state that dispersion binds, as it does a large adsorbed molecule, far too high.", "search": "Paths were searched with the potential PET-MAD (PET-MAD-S 1.6, learned from r²SCAN without spin), with D3(BJ) added. From 4 choices of reacting atoms it relaxed 224 poses with the bonds half made, tried to climb from 40 of them to saddles, and drove the bonds from 52 other starts, and found 4 paths, repeats included. The choices were of these sorts: over one Ir atom; with the molecule's Ru brought to an Ir atom bonded to nine Ir, and its C to an Ir atom bonded to nine Ir. A second learned potential made 146 further searches for saddles and relaxed 200 poses of the adsorbed gas. 2 of the lowest paths were then tried in DFT. The record gives one that runs downhill from the gas if there is one, and otherwise the lowest, preferring those without side reactions. Each saddle has a negative curvature in DFT, and was followed down on both sides. A lower path, or another reaction altogether, may exist. Any barrier between the gas and the path's start wasn't searched for in DFT.", "zero_point_terms": "They are harmonic, from the vibrations of 14 atoms at and around the reacting bonds, with all the others held. Each is for r²SCAN+rVV10's own states, and needn't suit a method whose value is between others. None is given for a value whose free molecule isn't wholly among those atoms.", "warnings": "The optimiser's points go through the program's interface for dynamics, which can warn of a trajectory's energy whenever the search jumps to an unrelated structure. A real change of electronic state at a given structure shows against its single point, and is then listed as a doubt."}, "known_errors": ["This sort of step missed our check against measurements. Against 10 barriers from the gas to the dissociation of H₂, CH₄ and NH₃ on elemental metals, derived from experiments, r²SCAN+rVV10 was off by 0.34 eV on average (55% of their mean size), and too low in 9. Of 24 differences over 0.3 eV between those cases, r²SCAN+rVV10 had the right sign in 24, and was off by 0.26 eV (35%) on average. Most of the references are for a rigid face, where ours relaxes. That of H₂ on Ru is on the way in from the gas, where ours is a later saddle. No precursor was checked.", "In 97 random steps of this kind, searched with one potential, a second search with twice the tries found a path more than 0.1 eV lower, or one with no barrier, in 16, where barriers averaged 0.9 eV. Three slower ones hadn't ended, and neither search can find a mechanism that wasn't among its routes.", "On our structures, mostly of non-metals, VASP's single points repeated 133 of r²SCAN+rVV10's barriers to 0.008 eV on average (1% of their mean size), and 159 reaction energies to 0.012 eV (1%). A finer k-mesh moved such values by under 0.01 eV on average (under 1%), and by 0.17 eV at most.", "Energies are electronic ones, extrapolated to no smearing, with no zero-point, thermal or entropy terms and no spin–orbit coupling. They hold for this slab and coverage, and the slab's size wasn't varied for this case."], "doubts": ["Some of these results are doubtful; see the notes after them."], "reacting_bonds": {"site_and_mechanism": "over one Ir atom", "bonds_to_break": ["Ru65–C82", "Ru65–C83", "Ru65–C86", "Ru65–C87", "Ru65–C88"], "pairs_that_the_search_drew_together": ["Ru65–Ir52", "C82–Ir52"]}, "outcome": "7 saddles were found on the path.", "values": [{"quantity": "barrier", "definition": "The energy of saddle 7 less that of the path's start. It's the path's largest rise from a minimum to a later saddle. In RPBE, another of the path's saddles or minima gives a larger value, which is the one given.", "eV": null, "withheld_because": ["In the path's start, Ru65–C67, Ru65–C70, Ru65–C71 and Ru65–C72 parted, so that isn't a state of the whole gas."]}, {"quantity": "saddle's energy from the gas"}, {"quantity": "reverse barrier"}, {"quantity": "largest rise", "definition": "Each method's own largest rise from one state to a later one, between the reactants and the products, among the states that it calculated. In r²SCAN+rVV10 it's from the path's start to saddle 7.", "eV": null, "withheld_because": ["In the path's start, Ru65–C67, Ru65–C70, Ru65–C71 and Ru65–C72 parted, so that isn't a state of the whole gas."]}, {"quantity": "adsorption energy", "definition": "The energy of the path's start less that of the reactants apart. In that state a ligand has largely left its centre, so the gas isn't merely adsorbed. Only places near the reacting sites were searched.", "eV": null, "withheld_because": ["In the path's start, Ru65–C67, Ru65–C70, Ru65–C71 and Ru65–C72 parted, so that isn't a state of the whole gas."]}, {"quantity": "reaction energy", "definition": "The energy of the path's end less that of the reactants apart. It's negative where the step releases energy. The product is the minimum in which this path ends, and may not be the lowest.", "eV": {"r²SCAN+rVV10": -3.36, "rev-vdW-DF2": -2.77, "RPBE": 0.15}, "agreement": "The slab's 2 methods with dispersion agree on the sign, and span 0.59 eV, or 18% of r²SCAN+rVV10's value. RPBE, without dispersion, has the opposite sign to r²SCAN+rVV10."}, {"quantity": "reaction energy to the lowest product found", "definition": "The same equation's energy, to the lowest product of a separate search over sites and conformers, which a learned potential proposed and DFT relaxed. No path to that product was calculated. This case's series take this value. Its route or site, before it relaxed: with the molecule's Ru brought to an Ir atom bonded to nine Ir, and its C to an Ir atom bonded to nine Ir. In it Ru65 is bonded to C87, C86, C88, C82, C83, Ir60, Ir61 and Ir64; C66 is bonded to H73, C67, C72 and Ir51; C67 is bonded to C66, C70, C68 and Ir51; C70 is bonded to H79, C71, C67 and Ir52; C71 is bonded to H80, C72, C70 and Ir63; C72 is bonded to H81, C71, C66 and Ir63.", "eV": {"r²SCAN+rVV10": -3.51, "rev-vdW-DF2": -2.9, "RPBE": 0.12}, "agreement": "The slab's 2 methods with dispersion agree on the sign, and span 0.61 eV, or 17% of r²SCAN+rVV10's value. RPBE, without dispersion, has the opposite sign to r²SCAN+rVV10."}], "notes": ["No rate is given, since the barrier or the vibrations that were calculated don't support one."], "states": {"about": "All of these are r²SCAN+rVV10's, unless a key names another method. An atom's number is its place in the cell, and a bonded neighbour is any atom within about 1.3 times the sum of the covalent radii, which at a saddle can be a mere contact. Energies count from the surface before the step, with any arriving gas far away. An imaginary wavenumber is from DFT's curvature along a direction that the optimiser's model gave, so its size is a lower limit. Where a molecule has no bound empty level, its LUMO is a state of its box. A d band's centre is taken from 10 eV below the Fermi level to 5 eV above. The dipole is the whole cell's, and is positive where its positive end is on top.", "in_order": [{"state": "the surface before the step", "is": "a minimum", "bonded_neighbours_Å": {"Ir52": "9 Ir at 2.68 to 2.71"}, "bader_charges_e": {"Ir52": -0.07}, "work_function_eV": 5.63, "d_band_centres_from_the_fermi_level_eV": {"Ir52": -2.39}, "dipole_e_Å": 0.01}, {"state": "the arriving gas", "is": "a molecule of RuC₁₄H₁₈", "lengths_Å": {"Ru65–C82": 2.18, "Ru65–C83": 2.19, "Ru65–C86": 2.18, "Ru65–C87": 2.18, "Ru65–C88": 2.18}, "bonded_neighbours_Å": {"Ru65": "10 C at 2.18 to 2.19", "C82": "H89 1.08, C88 1.43, C83 1.43, Ru65 2.18", "C83": "C86 1.43, C82 1.43, C84 1.50, Ru65 2.19", "C86": "H95 1.08, C87 1.43, C83 1.43, Ru65 2.18", "C87": "H96 1.08, C88 1.43, C86 1.43, Ru65 2.18", "C88": "H97 1.08, C87 1.43, C82 1.43, Ru65 2.18"}, "bader_charges_e": {"Ru65": 0.66, "C82": -0.12, "C83": -0.1, "C86": -0.12, "C87": -0.11, "C88": -0.11}, "homo_lumo_gap_eV": {"r²SCAN+rVV10": 4.26}}, {"state": "the path's start", "is": "a minimum", "lengths_Å": {"Ru65–C82": 2.3, "Ru65–C83": 2.34, "Ru65–C86": 2.26, "Ru65–C87": 2.22, "Ru65–C88": 2.23, "Ru65–Ir52": 2.57, "C82–Ir52": 3.56}, "bonded_neighbours_Å": {"Ir52": "Ru65 2.57, 9 Ir at 2.67 to 2.79", "Ru65": "C66 2.16, C87 2.22, C88 2.23, C86 2.26, C82 2.30, C83 2.34, Ir63 2.50, Ir52 2.57, Ir64 2.93", "C82": "H89 1.08, C83 1.43, C88 1.43, Ru65 2.30", "C83": "C86 1.42, C82 1.43, C84 1.49, Ru65 2.34", "C86": "H95 1.08, C83 1.42, C87 1.44, Ru65 2.26", "C87": "H96 1.08, C88 1.42, C86 1.44, Ru65 2.22", "C88": "H97 1.08, C87 1.42, C82 1.43, Ru65 2.23"}, "bader_charges_e": {"Ir52": -0.13, "Ru65": 0.6, "C82": -0.12, "C83": -0.06, "C86": -0.11, "C87": -0.1, "C88": -0.1, "sum over the atoms from the gas": 0.14}, "work_function_eV": 3.79, "dipole_e_Å": 1.04, "other_bonds_since_the_reactants": "Ir59–C71, Ir59–C72, Ir60–C70, Ir63–Ru65, Ir64–Ru65 and Ir64–C67 formed, and Ru65–C67, Ru65–C70, Ru65–C71 and Ru65–C72 parted"}, {"state": "saddle 1", "is": "a saddle", "energy_eV": -1.46, "lengths_Å": {"Ru65–C82": 2.39, "Ru65–C83": 2.49, "Ru65–C86": 2.17, "Ru65–C87": 2.14, "Ru65–C88": 2.26, "Ru65–Ir52": 2.92, "C82–Ir52": 3.23}, "imaginary_wavenumber_per_cm": 107, "bonded_neighbours_Å": {"Ir52": "9 Ir at 2.70 to 2.77, Ru65 2.92", "Ru65": "C66 2.12, C87 2.14, C86 2.17, C88 2.26, C67 2.33, C82 2.39, C83 2.49, Ir64 2.54, Ir63 2.70, Ir52 2.92", "C82": "H89 1.09, C88 1.40, C83 1.45, Ru65 2.39", "C83": "C82 1.45, C86 1.46, C84 1.51, Ru65 2.49", "C86": "H95 1.08, C87 1.43, C83 1.46, Ru65 2.17", "C87": "H96 1.08, C88 1.43, C86 1.43, Ru65 2.14", "C88": "H97 1.08, C82 1.40, C87 1.43, Ru65 2.26"}, "bader_charges_e": {"Ir52": -0.07, "Ru65": 0.61, "C82": -0.09, "C83": -0.07, "C86": -0.11, "C87": -0.11, "C88": -0.09, "sum over the atoms from the gas": 0.11}, "work_function_eV": 3.59, "dipole_e_Å": 1.16, "other_bonds_since_the_reactants": "Ir55–C71, Ir59–C71, Ir59–C72, Ir60–C70, Ir63–Ru65 and Ir64–Ru65 formed, and Ru65–C70, Ru65–C71 and Ru65–C72 parted"}, {"state": "intermediate 1", "is": "a minimum", "energy_eV": -1.74, "lengths_Å": {"Ru65–C82": 2.53, "Ru65–C83": 2.69, "Ru65–C86": 2.14, "Ru65–C87": 2.12, "Ru65–C88": 2.31, "Ru65–Ir52": 3.08, "C82–Ir52": 2.95}, "other_bonds_since_the_reactants": "Ir52–C83, Ir55–C71, Ir55–H80, Ir59–Ru65, Ir59–C71, Ir59–C72, Ir60–C70, Ir63–Ru65 and 1 more formed, and Ru65–C70, Ru65–C71 and Ru65–C72 parted"}, {"state": "saddle 2", "is": "a saddle", "energy_eV": -1.62, "lengths_Å": {"Ru65–C82": 2.42, "Ru65–C83": 2.79, "Ru65–C86": 2.14, "Ru65–C87": 2.11, "Ru65–C88": 2.16, "Ru65–Ir52": 3.59, "C82–Ir52": 2.93}, "imaginary_wavenumber_per_cm": 68, "bonded_neighbours_Å": {"Ir52": "C83 2.13, 9 Ir at 2.69 to 2.78", "Ru65": "C66 2.06, C87 2.11, C86 2.14, C88 2.16, C67 2.19, C82 2.42, Ir64 2.62, Ir63 2.70, Ir59 2.74", "C82": "H89 1.09, C88 1.44, C83 1.52, Ru65 2.42", "C83": "C86 1.52, C82 1.52, C84 1.54, Ir52 2.13", "C86": "H95 1.08, C87 1.43, C83 1.52, Ru65 2.14", "C87": "H96 1.08, C88 1.43, C86 1.43, Ru65 2.11", "C88": "H97 1.08, C87 1.43, C82 1.44, Ru65 2.16"}, "bader_charges_e": {"Ir52": 0.09, "Ru65": 0.65, "C82": -0.13, "C83": -0.04, "C86": -0.1, "C87": -0.12, "C88": -0.12, "sum over the atoms from the gas": -0.05}, "work_function_eV": 3.79, "dipole_e_Å": 1.04, "other_bonds_since_the_reactants": "Ir55–C71, Ir55–H80, Ir59–Ru65, Ir59–C71, Ir59–C72, Ir60–C70, Ir63–Ru65 and Ir64–Ru65 formed, and Ru65–C70 and Ru65–C71 parted"}, {"state": "intermediate 2", "is": "a minimum", "energy_eV": -1.77, "lengths_Å": {"Ru65–C82": 2.62, "Ru65–C83": 2.94, "Ru65–C86": 2.2, "Ru65–C87": 2.13, "Ru65–C88": 2.13, "Ru65–Ir52": 3.82, "C82–Ir52": 2.86}, "other_bonds_since_the_reactants": "Ir52–C83, Ir55–C71, Ir55–H80, Ir59–Ru65, Ir59–C71, Ir60–C70, Ir63–Ru65, Ir63–C82 and 1 more formed, and Ru65–C70 and Ru65–C71 parted"}, {"state": "saddle 3", "is": "a saddle", "energy_eV": -1.41, "lengths_Å": {"Ru65–C82": 2.74, "Ru65–C83": 3.02, "Ru65–C86": 2.22, "Ru65–C87": 2.12, "Ru65–C88": 2.16, "Ru65–Ir52": 3.92, "C82–Ir52": 2.82}, "imaginary_wavenumber_per_cm": 37, "bonded_neighbours_Å": {"Ir52": "C83 2.11, 9 Ir at 2.69 to 2.77", "Ru65": "C87 2.12, C88 2.16, C66 2.20, C86 2.22, C67 2.24, C72 2.32, C70 2.43, Ir64 2.65, Ir59 2.67, Ir63 2.75", "C82": "H89 1.12, C88 1.48, C83 1.53, Ir63 2.16", "C83": "C86 1.52, C82 1.53, C84 1.54, Ir52 2.11", "C86": "H95 1.08, C87 1.42, C83 1.52, Ru65 2.22", "C87": "H96 1.08, C86 1.42, C88 1.43, Ru65 2.12", "C88": "H97 1.08, C87 1.43, C82 1.48, Ru65 2.16"}, "bader_charges_e": {"Ir52": 0.09, "Ru65": 0.62, "C82": -0.11, "C83": -0.05, "C86": -0.1, "C87": -0.12, "C88": -0.11, "sum over the atoms from the gas": -0.02}, "work_function_eV": 3.46, "dipole_e_Å": 1.23, "other_bonds_since_the_reactants": "Ir55–C71, Ir55–H80, Ir59–Ru65, Ir59–C71, Ir60–C70, Ir63–Ru65, Ir63–C82 and Ir64–Ru65 formed"}, {"state": "intermediate 3", "is": "a minimum", "energy_eV": -1.46, "lengths_Å": {"Ru65–C82": 2.81, "Ru65–C83": 3.02, "Ru65–C86": 2.19, "Ru65–C87": 2.12, "Ru65–C88": 2.24, "Ru65–Ir52": 3.89, "C82–Ir52": 2.73}, "other_bonds_since_the_reactants": "Ir51–C82, Ir51–H89, Ir52–C83, Ir59–Ru65, Ir59–C71, Ir63–Ru65, Ir63–C82 and Ir64–Ru65 formed"}, {"state": "saddle 4", "is": "a saddle", "energy_eV": -1.43, "lengths_Å": {"Ru65–C82": 2.91, "Ru65–C83": 3.07, "Ru65–C86": 2.18, "Ru65–C87": 2.11, "Ru65–C88": 2.31, "Ru65–Ir52": 3.94, "C82–Ir52": 2.69}, "imaginary_wavenumber_per_cm": 74, "bonded_neighbours_Å": {"Ir52": "C83 2.09, 9 Ir at 2.67 to 2.80", "Ru65": "8 C at 2.11 to 2.34, Ir63 2.73, Ir64 2.75, Ir59 2.80", "C82": "H89 1.19, C88 1.47, C83 1.52, Ir63 2.18, Ir51 2.25", "C83": "C86 1.51, C82 1.52, C84 1.54, Ir52 2.09", "C86": "H95 1.08, C87 1.43, C83 1.51, Ru65 2.18", "C87": "H96 1.08, C88 1.43, C86 1.43, Ru65 2.11", "C88": "H97 1.08, C87 1.43, C82 1.47, Ru65 2.31"}, "bader_charges_e": {"Ir52": 0.09, "Ru65": 0.64, "C82": -0.19, "C83": -0.05, "C86": -0.1, "C87": -0.12, "C88": -0.1, "sum over the atoms from the gas": 0.1}, "work_function_eV": 3.32, "dipole_e_Å": 1.31, "other_bonds_since_the_reactants": "Ir51–C82, Ir51–H89, Ir59–Ru65, Ir59–C71, Ir63–Ru65, Ir63–C82 and Ir64–Ru65 formed"}, {"state": "intermediate 4", "is": "a minimum", "energy_eV": -2.23, "lengths_Å": {"Ru65–C82": 4.03, "Ru65–C83": 3.59, "Ru65–C86": 2.29, "Ru65–C87": 2.2, "Ru65–C88": 3.32, "Ru65–Ir52": 4.52, "C82–Ir52": 2.68}, "other_bonds_since_the_reactants": "Ir52–C83, Ir59–Ru65, Ir60–Ru65, Ir63–C82, Ir63–C88 and Ir64–Ru65 formed"}, {"state": "saddle 5", "is": "a saddle", "energy_eV": -2.14, "lengths_Å": {"Ru65–C82": 4.07, "Ru65–C83": 3.58, "Ru65–C86": 2.31, "Ru65–C87": 2.22, "Ru65–C88": 3.36, "Ru65–Ir52": 4.43, "C82–Ir52": 2.43}, "imaginary_wavenumber_per_cm": 66, "bonded_neighbours_Å": {"Ir52": "C83 2.16, C82 2.43, 9 Ir at 2.70 to 2.81", "Ru65": "C87 2.22, C66 2.22, C72 2.24, C71 2.26, C70 2.28, C67 2.29, C86 2.31, Ir64 2.56, Ir60 2.75, Ir59 2.85", "C82": "H89 1.10, C88 1.46, C83 1.47, Ir52 2.43", "C83": "C82 1.47, C86 1.52, C84 1.53, Ir52 2.16", "C86": "H95 1.08, C87 1.42, C83 1.52, Ru65 2.31", "C87": "H96 1.08, C86 1.42, C88 1.48, Ru65 2.22", "C88": "H97 1.09, C82 1.46, C87 1.48, Ir63 2.12"}, "bader_charges_e": {"Ir52": 0.06, "Ru65": 0.6, "C82": -0.15, "C83": -0.06, "C86": -0.12, "C87": -0.1, "C88": -0.08, "sum over the atoms from the gas": 0.18}, "work_function_eV": 3.56, "dipole_e_Å": 1.17, "other_bonds_since_the_reactants": "Ir59–Ru65, Ir60–Ru65, Ir63–C88 and Ir64–Ru65 formed"}, {"state": "intermediate 5", "is": "a minimum", "energy_eV": -2.23, "lengths_Å": {"Ru65–C82": 4.1, "Ru65–C83": 3.55, "Ru65–C86": 2.28, "Ru65–C87": 2.23, "Ru65–C88": 3.4, "Ru65–Ir52": 4.46, "C82–Ir52": 2.16}, "other_bonds_since_the_reactants": "Ir52–C83, Ir59–Ru65, Ir60–Ru65, Ir63–C88 and Ir64–Ru65 formed"}, {"state": "saddle 6", "is": "a saddle", "energy_eV": -0.96, "lengths_Å": {"Ru65–C82": 3.37, "Ru65–C83": 3.88, "Ru65–C86": 3.59, "Ru65–C87": 2.78, "Ru65–C88": 2.48, "Ru65–Ir52": 4.0, "C82–Ir52": 2.12}, "imaginary_wavenumber_per_cm": 42, "bonded_neighbours_Å": {"Ir52": "C82 2.12, 9 Ir at 2.71 to 2.76", "Ru65": "C71 2.17, C70 2.19, C72 2.23, C67 2.28, C66 2.30, C88 2.48, Ir59 2.68, Ir63 2.72, Ir64 2.87", "C82": "H89 1.11, C83 1.48, C88 1.50, Ir52 2.12", "C83": "C86 1.37, C82 1.48, C84 1.49", "C86": "H95 1.08, C83 1.37, C87 1.42", "C87": "H96 1.08, C88 1.39, C86 1.42", "C88": "H97 1.08, C87 1.39, C82 1.50, Ru65 2.48"}, "bader_charges_e": {"Ir52": 0.09, "Ru65": 0.55, "C82": -0.13, "C83": -0.01, "C86": -0.05, "C87": -0.06, "C88": -0.14, "sum over the atoms from the gas": 0.34}, "work_function_eV": 3.5, "dipole_e_Å": 1.21, "other_bonds_since_the_reactants": "Ir59–Ru65, Ir63–Ru65 and Ir64–Ru65 formed"}, {"state": "intermediate 6", "is": "a minimum", "energy_eV": -1.01, "lengths_Å": {"Ru65–C82": 3.23, "Ru65–C83": 4.03, "Ru65–C86": 4.02, "Ru65–C87": 3.17, "Ru65–C88": 2.4, "Ru65–Ir52": 3.86, "C82–Ir52": 2.12}, "other_bonds_since_the_reactants": "Ir59–Ru65, Ir63–Ru65 and Ir64–Ru65 formed"}, {"state": "saddle 7", "is": "a saddle", "energy_eV": -0.89, "lengths_Å": {"Ru65–C82": 3.68, "Ru65–C83": 4.43, "Ru65–C86": 4.47, "Ru65–C87": 3.75, "Ru65–C88": 3.11, "Ru65–Ir52": 3.8, "C82–Ir52": 2.14}, "imaginary_wavenumber_per_cm": 28, "bonded_neighbours_Å": {"Ir52": "C82 2.14, 9 Ir at 2.71 to 2.83", "Ru65": "C71 2.19, C70 2.20, C72 2.20, C66 2.20, C67 2.23, Ir63 2.51, Ir59 2.63, Ir64 2.78", "C82": "H89 1.14, C83 1.49, C88 1.49, Ir52 2.14", "C83": "C86 1.37, C84 1.48, C82 1.49", "C86": "H95 1.08, C83 1.37, C87 1.43", "C87": "H96 1.08, C88 1.37, C86 1.43", "C88": "H97 1.08, C87 1.37, C82 1.49"}, "bader_charges_e": {"Ir52": 0.09, "Ru65": 0.56, "C82": -0.16, "C83": -0.03, "C86": -0.05, "C87": -0.05, "C88": -0.09, "sum over the atoms from the gas": 0.34}, "work_function_eV": 3.86, "dipole_e_Å": 1.01, "other_bonds_since_the_reactants": "Ir59–Ru65, Ir63–Ru65 and Ir64–Ru65 formed"}, {"state": "the path's end", "is": "a minimum", "energy_eV": -3.36, "lengths_Å": {"Ru65–C82": 4.91, "Ru65–C83": 4.75, "Ru65–C86": 3.66, "Ru65–C87": 4.55, "Ru65–C88": 5.14, "Ru65–Ir52": 4.21, "C82–Ir52": 2.96}, "bonded_neighbours_Å": {"Ir52": "C86 2.18, C83 2.24, 9 Ir at 2.70 to 2.85", "Ru65": "C66 2.17, C72 2.18, C67 2.19, C70 2.22, C71 2.23, Ir64 2.39, Ir59 2.60, Ir60 2.77", "C82": "H89 1.09, C88 1.49, C83 1.50, Ir56 2.11", "C83": "C86 1.43, C82 1.50, C84 1.51, Ir52 2.24", "C86": "H95 1.08, C83 1.43, C87 1.48, Ir52 2.18", "C87": "H96 1.08, C88 1.43, C86 1.48, Ir51 2.17", "C88": "H97 1.08, C87 1.43, C82 1.49, Ir51 2.20"}, "bader_charges_e": {"Ir52": 0.06, "Ru65": 0.52, "C82": -0.09, "C83": -0.07, "C86": -0.1, "C87": -0.09, "C88": -0.1, "sum over the atoms from the gas": 0.2}, "work_function_eV": 3.7, "dipole_e_Å": 1.09, "other_bonds_since_the_reactants": "Ir51–C87, Ir51–C88, Ir52–C83, Ir52–C86, Ir56–C82, Ir59–Ru65, Ir60–Ru65 and Ir64–Ru65 formed"}]}, "structures": {"about": "Positions in Å of the reacting groups and the atoms that hold them, with the vacuum along +z. The slab is periodic in its plane, so two bonded atoms may be printed a cell apart. The minima and saddles are r²SCAN+rVV10's.", "the path's start": "Ir51 2.70 1.57 12.57; Ir52 1.36 3.95 12.60; Ir55 -5.45 1.55 12.55; Ir56 4.06 3.93 12.55; Ir59 -2.73 1.50 12.75; Ir60 -4.06 3.93 12.63; Ir63 -0.01 1.53 12.63; Ir64 -1.32 3.96 12.88; Ru65 0.60 2.73 14.73; C66 -1.47 2.62 15.33; C67 -2.17 3.88 14.89; C68 -1.92 5.05 15.82; C69 -2.78 6.29 15.66; C70 -3.62 3.51 14.65; C71 -3.66 2.03 14.67; C72 -2.35 1.50 14.87; H73 -1.43 2.58 16.43; H74 -2.10 4.66 16.84; H75 -0.87 5.32 15.78; H76 -2.55 6.81 14.71; H77 -2.55 7.02 16.44; H78 -3.85 6.09 15.67; H79 -4.37 4.02 15.27; H80 -4.58 1.48 14.91; H81 -2.19 0.49 15.24; C82 2.71 2.63 15.62; C83 2.09 3.77 16.20; C84 2.67 5.15 16.18; C85 1.67 6.29 16.29; C86 0.94 3.30 16.89; C87 0.88 1.87 16.75; C88 1.97 1.46 15.95; H89 3.62 2.65 15.03; H90 3.39 5.21 17.00; H91 3.25 5.27 15.25; H92 1.06 6.21 17.20; H93 1.00 6.30 15.43; H94 2.19 7.25 16.31; H95 0.25 3.91 17.45; H96 0.13 1.22 17.17; H97 2.20 0.45 15.64", "saddle 1": "Ir51 2.73 1.54 12.55; Ir52 1.38 3.92 12.69; Ir55 -5.44 1.55 12.60; Ir56 4.08 3.93 12.54; Ir59 -2.70 1.49 12.75; Ir60 -4.03 3.96 12.62; Ir63 0.01 1.54 12.62; Ir64 -1.33 3.95 12.63; Ru65 -0.41 3.05 14.82; C66 -2.12 2.18 15.73; C67 -2.58 3.52 15.51; C68 -2.65 4.63 16.55; C69 -2.69 6.04 15.96; C70 -3.84 3.43 14.67; C71 -4.06 1.98 14.44; C72 -2.90 1.24 14.90; H73 -1.84 1.81 16.72; H74 -3.57 4.46 17.12; H75 -1.84 4.57 17.26; H76 -1.78 6.24 15.39; H77 -2.78 6.79 16.75; H78 -3.53 6.17 15.28; H79 -4.67 3.96 15.15; H80 -5.09 1.53 14.57; H81 -2.95 0.19 15.16; C82 1.77 2.35 15.49; C83 1.90 3.79 15.38; C84 3.26 4.43 15.51; C85 3.26 5.93 15.73; C86 0.77 4.30 16.14; C87 0.18 3.22 16.88; C88 0.78 2.01 16.43; H89 2.43 1.63 15.00; H90 3.73 3.93 16.37; H91 3.91 4.16 14.65; H92 2.83 6.18 16.70; H93 2.68 6.45 14.96; H94 4.28 6.32 15.68; H95 0.56 5.35 16.29; H96 -0.54 3.30 17.67; H97 0.53 1.00 16.73", "saddle 2": "Ir51 2.74 1.54 12.53; Ir52 1.38 3.93 12.69; Ir55 -5.45 1.52 12.62; Ir56 4.07 3.93 12.54; Ir59 -2.70 1.53 12.82; Ir60 -4.07 3.97 12.65; Ir63 0.03 1.55 12.67; Ir64 -1.35 3.97 12.59; Ru65 -1.19 2.62 14.83; C66 -2.73 2.10 16.10; C67 -3.02 3.46 15.68; C68 -3.02 4.63 16.63; C69 -3.02 5.99 15.95; C70 -4.16 3.38 14.70; C71 -4.29 1.93 14.38; C72 -3.32 1.19 15.14; H73 -2.42 1.78 17.09; H74 -3.92 4.54 17.25; H75 -2.18 4.56 17.31; H76 -2.17 6.11 15.28; H77 -2.98 6.80 16.69; H78 -3.92 6.14 15.35; H79 -5.07 3.85 15.09; H80 -5.40 1.46 14.43; H81 -3.34 0.11 15.26; C82 1.17 2.06 14.95; C83 1.44 3.55 14.79; C84 2.76 3.96 15.49; C85 2.88 5.43 15.84; C86 0.23 4.07 15.54; C87 -0.11 3.13 16.57; C88 0.37 1.86 16.12; H89 1.93 1.32 14.70; H90 2.85 3.36 16.41; H91 3.60 3.65 14.85; H92 2.17 5.72 16.62; H93 2.68 6.07 14.97; H94 3.89 5.67 16.19; H95 -0.01 5.12 15.60; H96 -0.63 3.30 17.50; H97 0.23 0.91 16.62", "saddle 3": "Ir51 2.72 1.54 12.55; Ir52 1.37 3.95 12.65; Ir55 -5.45 1.55 12.61; Ir56 4.07 3.93 12.54; Ir59 -2.74 1.50 12.69; Ir60 -4.07 3.98 12.57; Ir63 0.02 1.56 12.82; Ir64 -1.34 3.93 12.60; Ru65 -1.55 2.54 14.85; C66 -2.87 1.95 16.51; C67 -3.22 3.30 16.14; C68 -3.14 4.52 17.01; C69 -3.19 5.83 16.24; C70 -3.90 3.20 14.89; C71 -4.00 1.79 14.45; C72 -3.23 1.06 15.48; H73 -2.42 1.67 17.45; H74 -3.97 4.47 17.72; H75 -2.23 4.47 17.61; H76 -2.40 5.88 15.48; H77 -3.07 6.68 16.91; H78 -4.14 5.96 15.71; H79 -4.59 4.01 14.57; H80 -5.14 1.39 14.40; H81 -3.09 -0.01 15.47; C82 1.12 1.96 14.64; C83 1.31 3.47 14.70; C84 2.58 3.85 15.50; C85 2.70 5.31 15.90; C86 0.09 3.88 15.51; C87 -0.17 2.82 16.42; C88 0.19 1.61 15.74; H89 2.07 1.38 14.67; H90 2.59 3.23 16.41; H91 3.46 3.55 14.91; H92 1.94 5.60 16.62; H93 2.61 5.97 15.03; H94 3.68 5.51 16.35; H95 -0.13 4.92 15.72; H96 -0.59 2.90 17.42; H97 0.08 0.61 16.13", "saddle 4": "Ir51 2.73 1.53 12.60; Ir52 1.37 3.98 12.62; Ir55 -5.45 1.55 12.53; Ir56 4.09 3.93 12.54; Ir59 -2.72 1.54 12.69; Ir60 -4.08 3.95 12.53; Ir63 0.03 1.55 12.79; Ir64 -1.36 3.91 12.66; Ru65 -1.37 2.42 14.97; C66 -2.38 1.83 16.88; C67 -2.76 3.17 16.56; C68 -2.51 4.41 17.37; C69 -2.68 5.70 16.57; C70 -3.49 3.09 15.35; C71 -3.60 1.70 14.92; C72 -2.82 0.95 15.87; H73 -1.84 1.53 17.77; H74 -3.20 4.40 18.22; H75 -1.50 4.35 17.80; H76 -2.04 5.70 15.68; H77 -2.42 6.56 17.18; H78 -3.70 5.83 16.23; H79 -3.99 3.93 14.88; H80 -4.55 1.29 14.53; H81 -2.69 -0.13 15.84; C82 1.45 1.96 14.40; C83 1.50 3.46 14.64; C84 2.77 3.89 15.39; C85 2.81 5.34 15.86; C86 0.32 3.65 15.57; C87 0.23 2.45 16.34; C88 0.63 1.38 15.48; H89 2.52 1.44 14.43; H90 2.90 3.22 16.25; H91 3.66 3.70 14.74; H92 2.09 5.53 16.65; H93 2.58 6.02 15.03; H94 3.80 5.59 16.23; H95 0.10 4.63 15.97; H96 -0.01 2.35 17.39; H97 0.61 0.33 15.72", "saddle 5": "Ir51 2.74 1.56 12.59; Ir52 1.33 3.95 12.73; Ir55 -5.43 1.55 12.56; Ir56 4.07 3.93 12.55; Ir59 -2.73 1.57 12.65; Ir60 -4.06 3.91 12.59; Ir63 -0.01 1.50 12.62; Ir64 -1.38 3.94 12.60; Ru65 -2.54 3.40 14.82; C66 -2.90 3.38 17.02; C67 -3.19 4.71 16.58; C68 -2.56 5.96 17.11; C69 -2.42 7.09 16.10; C70 -4.28 4.60 15.68; C71 -4.66 3.22 15.59; C72 -3.80 2.46 16.41; H73 -2.09 3.13 17.70; H74 -3.17 6.29 17.96; H75 -1.58 5.71 17.54; H76 -1.77 6.80 15.28; H77 -2.01 7.98 16.57; H78 -3.39 7.35 15.66; H79 -4.77 5.42 15.17; H80 -5.48 2.84 15.00; H81 -3.82 1.39 16.54; C82 1.37 2.33 14.54; C83 1.03 3.72 14.86; C84 2.02 4.47 15.74; C85 1.76 5.96 15.93; C86 -0.35 3.62 15.50; C87 -0.77 2.26 15.52; C88 0.20 1.47 14.73; H89 2.38 1.95 14.76; H90 2.01 3.98 16.72; H91 3.03 4.33 15.33; H92 0.73 6.16 16.23; H93 1.92 6.51 14.99; H94 2.42 6.38 16.68; H95 -0.51 4.31 16.32; H96 -1.19 1.76 16.38; H97 0.37 0.44 15.04", "saddle 6": "Ir51 2.74 1.53 12.54; Ir52 1.37 3.92 12.69; Ir55 -5.43 1.56 12.55; Ir56 4.09 3.91 12.55; Ir59 -2.70 1.57 12.59; Ir60 -4.08 3.93 12.54; Ir63 -0.04 1.56 12.63; Ir64 -1.36 3.92 12.65; Ru65 -1.45 2.12 14.89; C66 -1.92 2.15 17.13; C67 -2.55 3.27 16.51; C68 -2.43 4.68 16.98; C69 -3.00 5.73 16.04; C70 -3.44 2.73 15.54; C71 -3.34 1.30 15.56; C72 -2.37 0.94 16.53; H73 -1.26 2.22 17.97; H74 -2.94 4.74 17.95; H75 -1.37 4.89 17.18; H76 -2.46 5.72 15.08; H77 -2.90 6.73 16.46; H78 -4.05 5.56 15.82; H79 -4.14 3.30 14.94; H80 -3.95 0.62 14.98; H81 -2.07 -0.06 16.79; C82 1.60 3.54 14.76; C83 1.45 4.49 15.89; C84 1.89 5.91 15.90; C85 0.72 6.88 16.06; C86 0.94 3.82 16.97; C87 0.70 2.46 16.61; C88 1.00 2.27 15.26; H89 2.70 3.37 14.72; H90 2.61 6.06 16.72; H91 2.43 6.14 14.97; H92 0.22 6.75 17.03; H93 -0.02 6.73 15.27; H94 1.07 7.92 15.99; H95 0.80 4.23 17.96; H96 0.54 1.65 17.30; H97 1.32 1.30 14.89", "saddle 7": "Ir51 2.72 1.53 12.54; Ir52 1.38 3.93 12.76; Ir55 -5.42 1.56 12.55; Ir56 4.10 3.91 12.56; Ir59 -2.73 1.55 12.57; Ir60 -4.07 3.92 12.55; Ir63 0.00 1.55 12.62; Ir64 -1.35 3.92 12.64; Ru65 -1.29 2.07 14.71; C66 -1.37 1.97 16.91; C67 -1.94 3.22 16.50; C68 -1.50 4.59 16.90; C69 -2.39 5.70 16.35; C70 -3.08 2.90 15.71; C71 -3.19 1.47 15.62; C72 -2.13 0.90 16.38; H73 -0.48 1.86 17.52; H74 -1.48 4.63 18.00; H75 -0.47 4.74 16.59; H76 -2.39 5.70 15.26; H77 -2.02 6.68 16.67; H78 -3.42 5.60 16.69; H79 -3.74 3.60 15.23; H80 -3.97 0.94 15.10; H81 -1.93 -0.16 16.49; C82 1.99 3.73 14.80; C83 2.03 4.75 15.88; C84 2.29 6.20 15.73; C85 1.05 7.06 15.92; C86 1.90 4.10 17.09; C87 1.70 2.71 16.87; C88 1.69 2.46 15.52; H89 3.10 3.64 14.58; H90 3.07 6.52 16.44; H91 2.72 6.40 14.73; H92 0.67 6.98 16.95; H93 0.25 6.73 15.25; H94 1.25 8.11 15.70; H95 1.97 4.58 18.06; H96 1.64 1.96 17.65; H97 1.70 1.48 15.06", "the path's end": "Ir51 2.70 1.52 12.76; Ir52 1.34 3.94 12.78; Ir55 -5.42 1.53 12.55; Ir56 4.09 3.93 12.61; Ir59 -2.77 1.52 12.59; Ir60 -4.07 3.89 12.62; Ir63 -0.06 1.54 12.57; Ir64 -1.36 3.95 12.63; Ru65 -2.35 3.07 14.63; C66 -1.75 3.09 16.72; C67 -2.99 3.81 16.59; C68 -3.19 5.25 16.92; C69 -4.52 5.82 16.43; C70 -3.96 2.86 16.13; C71 -3.35 1.60 15.97; C72 -1.97 1.73 16.31; H73 -0.82 3.50 17.08; H74 -3.11 5.37 18.00; H75 -2.36 5.83 16.49; H76 -4.62 5.70 15.35; H77 -4.58 6.89 16.64; H78 -5.36 5.34 16.93; H79 -4.99 3.09 15.90; H80 -3.81 0.70 15.58; H81 -1.23 0.95 16.26; C82 3.62 3.65 14.65; C83 2.25 4.23 14.81; C84 2.12 5.54 15.53; C85 0.71 5.98 15.90; C86 1.31 3.16 14.82; C87 2.04 1.87 14.80; C88 3.44 2.17 14.73; H89 4.40 4.11 15.25; H90 2.72 5.45 16.44; H91 2.62 6.34 14.95; H92 0.27 5.32 16.64; H93 0.05 5.99 15.02; H94 0.72 6.99 16.31; H95 0.31 3.24 15.23; H96 1.63 0.97 15.24; H97 4.21 1.51 15.11"}, "notes_on_the_results": {"doubts": ["In saddle 7 the molecule comes within 2.3 Å of its periodic image, so the values are those of a crowded layer.", "The path starts where Ru65–C67, Ru65–C70, Ru65–C71 and Ru65–C72 parted already. No path up to there was converged, so a higher saddle may come first."]}, "run_times": ["search for the step's paths with the learned potential PET-MAD and D3(BJ) (97 atoms): 20,588 s on 16 vCPUs (AMD EPYC).", "first guesses at the step's saddles with the learned potential PET-MAD and D3(BJ) (97 atoms): 503 s on 16 vCPUs (AMD EPYC).", "searches for saddles and their ends with a learned potential, and not DFT, 3 runs (97 atoms): 28 to 1,151 s each on one shared H100.", "turning groups about their bonds, with no energies: 2 s on 4 vCPUs (AMD EPYC).", "relaxations with a learned potential, and not DFT, 2 runs (97 atoms): 39 to 84 s each on one shared H100.", "checks of the proposed structures with the learned potential PET-MAD and D3(BJ), 2 runs (97 atoms): 31 to 345 s each on 8 vCPUs (AMD EPYC, Intel Xeon).", "r²SCAN+rVV10 relaxation in our DFT code, with the learned potential PET-MAD choosing the steps, 9 runs (64 to 97 atoms): 152 to 1,101 s each on 16 vCPUs (AMD EPYC, Intel Xeon).", "r²SCAN+rVV10 single point in our DFT code, with a search for lower electronic states, 24 runs (64 to 97 atoms): 836 to 3,512 s each on 16 vCPUs (AMD EPYC, Intel Xeon, Intel Xeon 6975P-C).", "r²SCAN+rVV10 relaxation of a molecule in our DFT code, with the learned potential PET-MAD choosing the steps (33 atoms): 173 s on 16 vCPUs (AMD EPYC).", "r²SCAN+rVV10 single point of a molecule in our DFT code, with a search for lower electronic states (33 atoms): 54 s on 16 vCPUs (AMD EPYC).", "r²SCAN+rVV10 search for saddles and their ends in our DFT code, with the learned potential PET-MAD choosing the steps (97 atoms): 33,183 s on 16 vCPUs (AMD EPYC).", "search for the lowest product with the learned potential PET-MAD and D3(BJ) (97 atoms): 794 s on 16 vCPUs (Intel Xeon).", "rev-vdW-DF2 single point in our DFT code, with a search for lower electronic states, 2 runs (64 to 97 atoms): 443 to 1,524 s each on 16 vCPUs (AMD EPYC, Intel Xeon).", "RPBE single point in our DFT code, with a search for lower electronic states, 2 runs (64 to 97 atoms): 446 to 784 s each on 16 vCPUs (AMD EPYC, AMD EPYC 9755).", "rev-vdW-DF2 single point of a molecule in our DFT code, with a search for lower electronic states (33 atoms): 38 s on 16 vCPUs (Intel Xeon).", "RPBE single point of a molecule in our DFT code, with a search for lower electronic states (33 atoms): 30 s on 16 vCPUs (Intel Xeon).", "rev-vdW-DF2 single points on 9 structures in our DFT code, with a search for lower electronic states (97 atoms): 4,419 s on 16 vCPUs (AMD EPYC).", "RPBE single points on 9 structures in our DFT code, with a search for lower electronic states (97 atoms): 6,909 s on 16 vCPUs (AMD EPYC 9755).", "r²SCAN+rVV10 force constants by finite differences in our DFT code, 11 runs (33 to 97 atoms): 256 to 12,224 s each on 16 vCPUs (AMD EPYC, Intel Xeon)."]}